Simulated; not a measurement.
{"formula": "Pb2O3", "space_group": "Cmcm", "property": "refractive index and optical absorption", "method": {"name": "r²SCAN+rVV10 by independent particles, moved to HSE06's gap, without excitons, local fields, phonons or spin–orbit coupling", "program": "dft", "known_error": "In our tests on 54 crystals with direct gaps over 1.2 eV, it missed the refractive index measured below the gap by 3% on average, while Abbe numbers were about a quarter too high, and absorption near the edge was often only half the measured."}, "notes": ["If p, d or f levels of Pb form a band edge, spin–orbit coupling mixes them, which can brighten a weak or forbidden transition, though not one that parity forbids, and can shrink the spread between polarisations.", "The onsets share the error of HSE06's gap. In our tests on 150 semiconductors to which it gave 1 to 4 eV, HSE06 missed the measured gap by 0.3 eV on average, and was up to about 1 eV too narrow in ionic ones.", "Coordinates of k are in the reciprocal axes of the conventional cell.", "The remaining notes are on the crystal's structure and ground state.", "The gap in r²SCAN+rVV10 is typically 20 to 30% too narrow, by our tests."], "caution": "Some of these results are doubtful; see the notes after them.", "structure": {"cell": {"a": 3.341, "b": 11.045, "c": 8.15}, "sites": [["Pb", "4a", 0, 0, 0], ["Pb", "4c", 0, 0.2707, 0.25], ["O", "4c", 0, 0.9247, 0.25], ["O", "8f", 0, 0.3729, 0.5358]], "relaxed_in": "r²SCAN+rVV10", "starting_structure": "a calculated one from the Alexandria database"}, "values": {"refractive_index_at_long_wavelengths": 2.52, "electronic_permittivity": 6.33, "refractive_index_at_589_nm": 2.81, "refractive_index_at_589_nm_by_polarisation": {"along a": 2.79, "along b": 2.88, "along c": 2.75}, "birefringence_at_long_wavelengths": 0.109, "birefringence_at_589_nm": 0.127, "abbe_number": null, "onset_of_direct_absorption_at_1_per_μm_eV": 2.32, "onset_above_band_gap_eV": 0.44, "onset_of_direct_absorption_at_10_per_μm_eV": 2.62, "direct_absorption_at_589_nm_per_μm": 0.16, "efficiency_of_an_ideal_solar_cell_0.5_μm_thick_by_direct_absorption_percent": 14.3}, "ground_state": {"method": "r²SCAN+rVV10", "program": "dft", "energy_above_hull_meV_per_atom": 16, "magnetic_order": "none"}, "notes_on_the_results": {"notes": ["Every transition is moved up by 0.64 eV, which makes the least direct gap 2.04 eV, as in HSE06. The band gap in HSE06 is 1.88 eV, and without phonons nothing is absorbed between the two.", "The transition across r²SCAN+rVV10's least direct gap, at the zone-boundary point k = (0, 1, 0), is forbidden or nearly so: its Kane energy 2|p|²/m is under 0.01 eV. The first transition at that point whose mean Kane energy is 1 eV or more lies 0.42 eV higher.", "Some polarisation reaches 1 per μm at 2.23 eV, and at 2.39 eV all of them do, a spread of 0.16 eV. By axis, it is first reached at 2.26 eV along a, 2.39 eV along b and 2.23 eV along c.", "Up to 9 eV, the mean ε₂, smoothed, has peaks of 4.9 at 4.3 eV, 7.2 at 5.7 eV and 7.3 at 7.0 eV.", "Light of 589 nm lies above the direct gap, so the index there is the real part of a complex one, which we haven't tested and which can change fast with the wavelength. The mean index rises by 0.2686 from 656 to 486 nm, for an Abbe number of 6.7, which doesn't count, since the crystal absorbs at or near those wavelengths.", "Sunlight (AM1.5G) offers 17.3 mA/cm² above the band gap of 1.88 eV, of which a film 500 nm thick on a mirror, with no reflection at its front, absorbs 9.9 by direct transitions. With only the radiative loss of a perfect absorber with that gap, a film's efficiency would be 14.3%.", "The remaining notes are on the crystal's structure and ground state.", "The crystal lies 16 meV per atom above another structure of this formula, one from the Materials Project in space group P2_1/c."]}, "run_times": {"this_property": ["HSE06 single point with band energies (10 atoms, 108 k-points, bands at 4 k-points): 25 s on 16 vCPUs (AMD EPYC).", "r²SCAN+rVV10 single point with independent-particle optics, 2 runs (10 atoms, 120 k-points): 13 s (1 k-point for the optics, 14 empty bands) and 2.7 min (32 empty bands) on 4 vCPUs (AMD EPYC).", "Together these used 18 vCPU-minutes."]}}